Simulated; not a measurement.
{"formula": "BiSnF5", "space_group": "Cm", "property": "Bader charges", "method": {"name": "r²SCAN, with Bader's analysis of the density", "program": "our DFT code", "known_error": "In our tests on over 100 crystals, our DFT code's and VASP's mean charges of an element differed by 0.01 e in the median, and by about 0.3 e at most, in perchlorates, where our DFT code's match a calculation with all the electrons."}, "notes": ["A Bader charge is not an oxidation state: in a salt it's usually smaller, and in an alloy it also counts how the atoms share the space.", "Our own script averages the atoms' charges, and gives any maximum of the density on a bond between two like atoms of a non-metal or metalloid to those atoms.", "The values leave out spin–orbit coupling.", "The remaining notes are on the crystal's structure and ground state.", "Without spin–orbit coupling, the gap in r²SCAN of a compound of Pb, Bi or Po can be far wider than the real one, as it is in PbTe and Bi₂Te₃.", "With spin–orbit coupling a gap in r²SCAN is usually too narrow, so it needn't be nearer the real one than the gap without."], "values": {"mean_charges_e": {"Bi": 2.27, "Sn": 1.63, "F": -0.78}, "mean_basin_volumes_Å3": {"Bi": 17.0, "Sn": 21.3, "F": 14.0}}, "structure": {"cell": {"a": 7.909, "b": 3.826, "c": 7.828, "beta": 113.34}, "sites": [["Bi", "2a", 0, 0, 0], ["Sn", "2a", 0.3661, 0, 0.4793], ["F", "2a", 0.0601, 0, 0.3062], ["F", "2a", 0.2724, 0, 0.9838], ["F", "2a", 0.4879, 0, 0.7815], ["F", "2a", 0.6512, 0, 0.1352], ["F", "2a", 0.7818, 0, 0.5717]], "relaxed_in": "r²SCAN", "starting_structure": "a calculated one from the Alexandria database"}, "ground_state": {"method": "r²SCAN", "program": "our DFT code", "energy_above_hull_meV_per_atom": 67, "magnetic_order": "none"}, "run_times": {"this_property": ["Our DFT code, r²SCAN single point with Bader charges (7 atoms, 400 k-points): 19 s on 4 vCPUs (AMD EPYC)."]}}